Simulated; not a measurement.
{"property": "capture of carriers at a defect's level", "host": "wurtzite AlN", "formula": "AlN", "space_group": "P6_3mc", "defect": "an interstitial C", "symbol": "C_i", "level": "(+4/+3)", "series": ["Capture at the levels of C_i in wurtzite AlN", "Capture at the (+4/+3) level of C_i in wurtzite AlN, alone and with a neighbouring defect", "Capture at the (+4/+3) level of interstitials in wurtzite AlN", "Capture at the (+4/+3) level of interstitial C, in several hosts"], "method": "Every value is calculated by DFT, and not measured, in our plane-wave PAW DFT code. Each is under its method's name: the screened hybrid HSE06; DD-r²SCAN, which is r²SCAN with a share of 1/ε∞ = 0.236 of unscreened exact exchange; the middle-range hybrid HISS; or plain r²SCAN, whose gap is too narrow. The cell has 160 sites, on r²SCAN's lattice, with one mean-value k-point and smooth cutoffs centred on 480 eV (HSE06 and HISS) and 510 eV (DD-r²SCAN and r²SCAN). Each charge's start came from a search of many sites, shapes and spins in r²SCAN and HSE06. HSE06 relaxed those starts. To find two states that a downhill path joins, one charge's structure is then given the other charge and relaxed. Each method relaxed both states at those spins, and followed each along the line through the minima, with closed shells kept unpolarised. Lower electronic states were searched for at both minima's structures, and not at the other points. The points take a looser SCF tolerance than the default, which moved a test's energy by under 0.2 meV. Where the carrier leaves its orbital on the defect, the difference of the two curves is extended as a straight line. Levels have Kumagai and Oba's correction (Phys. Rev. B 89, 195205), and count from that method's own band edges. The ions beyond the cell are added, as a second vibration that a point charge displaces, to the relaxation energies, Huang–Rhys factors, light, barriers and cross-sections. Cross-sections follow Alkauskas, Yan and Van de Walle (Phys. Rev. B 90, 075202), on each method's anharmonic curves. All take HSE06's electron–phonon coupling with the bands within 26 meV of the edge, uncorrected for the cell's charge, and a point charge's Sommerfeld factor at HSE06's harmonic mean mass. That analysis is by our own code. There is no spin–orbit coupling, dispersion term, vibrational entropy or narrowing of the gap by vibrations.", "lab_check": {"result": "This kind missed most of the marks that were set before it was compared with measurements. Only its levels passed. The figures are HSE06's, mostly for Si, Ge and GaN, and no gate oxide or silicon nitride was checked.", "levels": "Passed in HSE06 and DD-r²SCAN, and missed in the other two. 55 of 57 were found, and missed by 0.13 eV on average (10% of the gap), and by up to 0.67. DD-r²SCAN's missed by 0.13, HISS's by 0.18 and r²SCAN's by 0.28. Differences within a host missed by 0.14 eV, which is 90% of their mean size, though those over 0.2 eV had the right sign in 93% of pairs. The only three in oxides (Ga₂O₃ and ZnO) were all about 0.4 eV too shallow (34 to 71% of their depth). HSE06's gaps of GaN and AlN are 8% too narrow, and the other hybrids' 5 to 16% too wide. Oxides' gaps may be further off.", "relaxation_energies": "Missed. 20 were too large by 0.17 eV on average (53% of the measured mean), as an offset and not a factor, and the other hybrids' were larger still. In GaN about 0.07 eV of that comes from how the measured ones are defined. Changes within a host were good to 28%, and those over 0.1 eV had the right sign in 96% of pairs. Ten phonon energies were 37% too low, largely as they leave out the ions beyond the cell.", "light": "Missed. All 16 energies were too low, by 0.45 eV on average (17%; DD-r²SCAN's missed by 12% and HISS's by 11%) and by up to 1.3 in ZnO, though changes over 0.2 eV within a host all had the right sign. Ten widths in GaN were within 11% on average, but their order was unreliable.", "cross_sections": "Missed badly. 30 of 44 got a value. The 16 that release under three times their relaxation energy were off by a median factor of 10, and by up to 10⁵. The other 14 were off by a median factor of about 6,000, and by up to 10¹⁰ or more, nearly all too low, as were all 7 at attractive centres.", "barriers": "Missed. The cross-sections' own had a value for only 11, which missed by 0.02 eV on average, or as much as their size. Of the 16 classical barriers on the curves, 8 were under 0.1 eV, and the rest were 0.12 to 2.3 eV. So a high barrier or a small cross-section here doesn't show that the real capture is slow."}, "known_error": "A random sample, of 69 levels of 25 defects, was repeated in HSE06 in a cell about twice as large, at one k-point. In gaps over 2 eV the levels moved by 0.3% of the gap on average, the relaxation energies by 1.5% of their mean and the barriers by 5% of theirs. In narrower gaps those were 1.3%, 7% and 27%, the last mostly in a few cases. Cross-sections typically moved under twofold, but at worst by over 10⁵ (in Ge). By the later, fuller set of those repeats, about one in nine distances between the minima, and one in seven Huang–Rhys factors, moved by 10% or more. Searching 26 crossings in all coordinates changed their barriers by about 20% of their mean, and lowered 5 by over 0.1 eV. In a small cell, VASP's HSE06 repeated 172 sums of the two relaxation energies to 0.3% of their mean in the wider gaps, and to 0.5% in the narrower. In one more it ended in another electronic state, and was 55% higher. A barrier that rests on an extended curve is rough. Searching 47 defects again, with three times the random moves, found a state that was over 0.1 eV lower at 5 of their 154 stable charges (3%), all in oxides.", "definitions": "Q is the mass-weighted distance along the straight line from the higher charge's minimum (x = 0) to the lower's (x = 1). A charge's relaxation energy is its energy at the other's structure above its own minimum. Its phonon energy is from the cell's curvature along Q about that minimum, and its Huang–Rhys factor counts the phonons in its relaxation. A barrier on the curves is the least classical energy at which the two states meet, with the carrier at its band's edge. Tunnelling or a crossing off the line can make a real activation energy far lower, and a repulsive centre's field adds to it. Marcus's is (released − λ)²/4λ, for the mean relaxation energy λ, where the two are within twofold. A capture is inverted if it releases more than the final charge's relaxation energy. Light's energies are vertical ones, between the level and that band's edge. They're given where they lie in the gap and both charges keep the carrier on the defect, and don't show that it glows. A width is at half height, for a Gaussian. It takes one vibration along the line for all those in the cell, and so is narrower than they would give wherever soft and stiff ones both take part. A cross-section is for direct capture by many phonons alone, into one final structure, and is the coefficient over √(3kT/m), with the density-of-states mass. It leaves out capture through excited or hydrogen-like states, other vibrations, Auger capture and light, so a real one can be far larger. The carrier is taken to be in its band, though many oxides trap holes by themselves. A host's atom between the sites, with an empty site beside it, has sometimes just swung aside by about 1 Å, with its bonds whole. A small v is a vacancy.", "notes_with_values_in_HSE06_unless_they_name_another_method": ["Some of these results are doubtful; see the notes after them."], "band_gap_eV": {"HSE06": 5.59, "DD-r²SCAN": 6.65, "HISS": 6.62, "r²SCAN": 4.91}, "level_above_valence_band_eV": {"HSE06": 1.21, "DD-r²SCAN": 1.62, "HISS": 1.66, "r²SCAN": 0.55}, "distance_between_the_minima_u½Å": {"HSE06": 1.55, "DD-r²SCAN": 1.55, "HISS": 1.53, "r²SCAN": 1.55}, "longest_move_of_an_atom_Å": {"HSE06": 0.21, "DD-r²SCAN": 0.21, "HISS": 0.21, "r²SCAN": 0.21}, "part_of_each_relaxation_energy_from_ions_beyond_the_cell_eV": 0.2, "states": [{"charge": 4, "net_spin_μB": 0, "structure_in_HSE06": "One C lies between the sites, with 3 N at 1.37 Å and 3 Al at 2.20 Å. Of the host's other atoms, these have drawn apart: Al–N from 1.89 to 2.56 Å, N–Al from 1.89 to 2.56 Å and Al–N from 1.89 to 2.60 Å.", "relaxation_energy_eV": {"HSE06": 1.46, "DD-r²SCAN": 1.55, "HISS": 1.59, "r²SCAN": 1.36}, "phonon_energy_meV": {"HSE06": 69, "DD-r²SCAN": 71, "HISS": 73, "r²SCAN": 68}, "Huang_Rhys_factor": {"HSE06": 20.0, "DD-r²SCAN": 21.0, "HISS": 21.0, "r²SCAN": 19.0}}, {"charge": 3, "net_spin_μB": 1, "structure_in_HSE06": "One C lies between the sites, with 3 N at 1.46 to 1.47 Å and 3 Al at 2.24 to 2.25 Å.", "relaxation_energy_eV": {"HSE06": 1.25, "DD-r²SCAN": 1.34, "HISS": 1.36, "r²SCAN": 1.24}, "phonon_energy_meV": {"HSE06": 64, "DD-r²SCAN": 67, "HISS": 68, "r²SCAN": 63}, "Huang_Rhys_factor": {"HSE06": 18.0, "DD-r²SCAN": 19.0, "HISS": 19.0, "r²SCAN": 18.0}}], "electron_capture": {"reaction": "C_i(+4) + e⁻ → C_i(+3)", "centre": "attractive", "energy_released_eV": {"HSE06": 4.38, "DD-r²SCAN": 5.03, "HISS": 4.96, "r²SCAN": 4.35}, "barrier_on_the_curves_eV": {"HSE06": "not found, as the level stops moving", "DD-r²SCAN": "over 2.5", "HISS": "over 2.5", "r²SCAN": "not found, as the level stops moving"}, "Marcus's_barrier_eV": {"HSE06": 1.69, "DD-r²SCAN": 2.23, "HISS": 2.05, "r²SCAN": 1.79}, "emitted_light_eV": {"HSE06": 3.13, "DD-r²SCAN": 3.69, "HISS": 3.6, "r²SCAN": 3.11}, "its_width_at_0_K_eV": {"HSE06": 0.61, "DD-r²SCAN": 0.64, "HISS": 0.65, "r²SCAN": 0.61}, "absorbed_light_that_frees_the_carrier_eV": {"DD-r²SCAN": 6.58, "HISS": 6.55}, "doubts_on_the_cross_section": "An attractive centre often captures much faster through its hydrogen-like states.", "direct_multiphonon_cross_section_at_300_K_cm²": {"DD-r²SCAN": "under 1e-24", "HISS": "under 1e-24"}, "in_HSE06": {"coupling_eV_per_u½Å": 0.056, "coupling_taken_at": "C_i(+3)", "Sommerfeld_factor_at_300_K": 43.0}}, "hole_capture": {"reaction": "C_i(+3) + h⁺ → C_i(+4)", "centre": "repulsive", "energy_released_eV": {"HSE06": 1.21, "DD-r²SCAN": 1.62, "HISS": 1.66, "r²SCAN": 0.55}, "barrier_on_the_curves_eV": {"HSE06": 0.01, "DD-r²SCAN": 0.0, "HISS": 0.0, "r²SCAN": 0.13}, "Marcus's_barrier_eV": {"HSE06": 0.0, "DD-r²SCAN": 0.01, "HISS": 0.01, "r²SCAN": 0.11}, "emitted_light_eV": {"DD-r²SCAN": 0.07, "HISS": 0.07}, "absorbed_light_that_frees_the_carrier_eV": {"HSE06": 2.46, "DD-r²SCAN": 2.96, "HISS": 3.02, "r²SCAN": 1.79}, "doubts_on_the_cross_section": "A point charge overstates the repulsion of so heavy or weakly screened a carrier.", "direct_multiphonon_cross_section_at_300_K_cm²": {"HSE06": 1.5e-23, "DD-r²SCAN": 2.1e-23, "HISS": 2e-23, "r²SCAN": "under 1e-24"}, "its_range_among_the_hybrids_in_decades": 0.1, "in_HSE06": {"coupling_eV_per_u½Å": 0.012, "coupling_taken_at": "C_i(+4)", "Sommerfeld_factor_at_300_K": 3.2e-08, "coefficient_at_300_K_cm³_per_s": 1.4e-16, "cross_section_cm²": {"150 K": "under 1e-24", "450 K": 1.6e-22}, "its_activation_energy_near_300_K_eV": 0.16}}, "agreement_between_methods": {"the_level_lies": {"in the gap's lower half": "HSE06, DD-r²SCAN, HISS and r²SCAN"}, "the_lower_barrier_on_the_curves_is": {"the hole's": "DD-r²SCAN and HISS"}, "the_electron's_capture_is": {"inverted": "HSE06, DD-r²SCAN, HISS and r²SCAN"}, "the_hole's_capture_is": {"not inverted": "HSE06 and r²SCAN", "inverted": "DD-r²SCAN and HISS"}, "range_of_λ_among_the_hybrids_as_percent_of_its_mean": 9}, "atoms_in_HSE06": {"orbital_that_takes_the_carrier": "By Löwdin's projections at x = 0.5 and one k-point, which can make like atoms differ, it has 44% on C1 (mostly p), 10% on N2 (mostly p), 10% on N3 (mostly p) and 10% on N1 (mostly p), and 2% on the half of the atoms that is furthest from the defect.", "bonds_and_near_distances_that_change_most_Å_from_+4_to_+3": ["N3–C1 1.372 → 1.465", "N2–C1 1.372 → 1.465", "N1–C1 1.371 → 1.464", "Al4–N2 2.087 → 2.010", "Al6–N1 2.090 → 2.013", "Al5–N3 2.087 → 2.011"], "columns": "atom | place at x = 0, in Å from the defect's middle | move to x = 1, in Å | moments at x = 0 and 1, in μB | Bader charges likewise", "nearest_atoms": ["C1 | 0.00 0.00 0.00 | 0.00 0.00 -0.21 | 0.00 0.40 | 1.23 0.67", "N1 | 0.00 -1.37 0.06 | 0.00 -0.07 0.01 | 0.00 0.10 | -1.87 -1.95", "N2 | -1.19 0.68 0.07 | -0.06 0.03 0.01 | 0.00 0.10 | -1.87 -1.95", "N3 | 1.19 0.68 0.07 | 0.06 0.03 0.01 | 0.00 0.10 | -1.87 -1.95", "Al1 | -1.75 -1.02 0.86 | 0.04 0.03 0.00 | 0.00 0.02 | 2.48 2.48", "Al2 | 1.75 -1.02 0.86 | -0.04 0.03 0.00 | 0.00 0.02 | 2.48 2.48", "Al3 | 0.00 2.03 0.86 | 0.00 -0.06 0.00 | 0.00 0.02 | 2.48 2.48", "Al4 | -1.55 0.89 -1.98 | 0.02 -0.01 0.07 | 0.00 0.03 | 2.48 2.49", "Al5 | 1.55 0.89 -1.98 | -0.02 -0.01 0.07 | 0.00 0.03 | 2.48 2.49", "Al6 | 0.00 -1.80 -1.98 | 0.00 0.02 0.07 | 0.00 0.03 | 2.48 2.49", "Al7 | 3.31 1.91 0.81 | -0.08 -0.05 -0.03 | 0.00 0.01 | 2.46 2.46", "Al8 | 0.00 -3.85 0.82 | 0.00 0.10 -0.03 | 0.00 0.01 | 2.45 2.46"]}, "curves_in_HSE06": {"columns": "x | Q in u½Å | the cell's energy in eV above its own minimum, of C_i(+4) | of C_i(+3). Brackets mark a point that the curve leaves out, as one charge's electrons are changing their state there or before it, and a dash one that wasn't obtained.", "points": ["-1.38 | -2.13 | 2.590 | 4.840", "-1.01 | -1.56 | 1.395 | 3.553", "-0.66 | -1.02 | 0.600 | 2.544", "-0.32 | -0.50 | 0.144 | 1.721", "0.00 | 0.00 | 0.000 | 1.048", "0.25 | 0.39 | 0.085 | 0.616", "0.50 | 0.77 | 0.333 | 0.284", "0.75 | 1.16 | 0.731 | 0.073", "1.00 | 1.55 | 1.260 | 0.000", "1.35 | 2.09 | 2.159 | 0.145", "1.71 | 2.64 | 3.195 | 0.595", "2.09 | 3.24 | (4.267) | 1.380", "2.52 | 3.91 | – | 2.556"]}, "repeats": {"HSE06_in_72_sites_at_one_k_point": {"level_above_valence_band_eV": 1.0, "distance_u½Å": 1.4, "relaxation_energies_eV": [1.44, 1.2], "barriers_eV": {"electron": "not found, as the level stops moving", "hole": 0.03}, "sum_of_that_cell's_own_two_relaxation_energies_at_those_structures_eV": {"HSE06 in our DFT code": 2.116, "HSE06 in VASP 6.6.1, at 600 eV": 2.112, "the RPA on HSE06's orbitals, in our DFT code, for which one k-point is rough, above all in a narrow gap": 2.186}}, "HSE06_in_320_sites_at_one_k_point": {"level_above_valence_band_eV": 1.27, "distance_u½Å": 1.7, "relaxation_energies_eV": [1.47, 1.27], "barriers_eV": {"electron": "over 2.5", "hole": 0.01}, "cross_sections_at_300_K_cm²": {"electron": "under 1e-24", "hole": 2e-23}}}, "host_crystal": {"primitive_cell_Å": ["3.1071 0.0000 0.0000", "-1.5536 2.6908 0.0000", "0.0000 0.0000 4.9789"], "supercell_matrix": [[-4, 0, 0], [1, -2, 2], [2, 5, 0]], "nearest_image_Å": 12.4, "means_over_directions_in_r²SCAN": {"optical_permittivity": 4.24, "static_permittivity": 8.23, "mean_longitudinal_optical_phonon_meV": 113}, "masses_of_one_band_and_valley_in_HSE06": {"electron": {"density_of_states": 0.3, "harmonic_mean": 0.3}, "hole": {"density_of_states": 1.6, "harmonic_mean": 0.64}}}, "notes_on_the_results": {"notes_with_values_in_HSE06_unless_they_name_another_method": ["C_i(+3) is never the lowest charge (a negative U), by at least 0.65 eV: +4 and +2 are equal at 0.56 eV from the valence band's edge.", "The search for starts, in HSE06 or r²SCAN, met a state a little under its own lowest C_i(+3), at this charge or another, in which the host had rearranged further or another defect had formed. That state wasn't taken as a start.", "In HSE06, DD-r²SCAN, HISS and r²SCAN the charge correction of C_i(+4) is large or fits poorly, so the level is less sure.", "In HSE06 and r²SCAN the level stops moving along the line before it reaches the conduction band. An excited state, which an extended curve may follow, or other motions could still take it there, so this doesn't show that electrons are captured slowly."]}, "run_times": ["HSE06 relaxation and search for lower electronic states in our DFT code (161 atoms): 18 s on one H100.", "HSE06 relaxation and search for lower electronic states in our DFT code, 2 runs (161 atoms): 17 to 18 s each on one H200.", "HSE06 in our DFT code: both charges' relaxations, the points of both curves, and the searches for lower electronic states, 3 runs (73 to 321 atoms): 69 to 272 s each on one H200.", "HSE06 relaxation of the perfect supercell, and band edges in the primitive cell, in our DFT code, 3 runs (72 to 320 atoms): 11 to 24 s each on one H200.", "HSE06 electron–phonon couplings with the band edges in our DFT code, 2 runs (161 to 321 atoms): 76 to 222 s each on one H200.", "DD-r²SCAN in our DFT code: both charges' relaxations, the points of both curves, and the searches for lower electronic states (161 atoms): 156 s on one H200.", "DD-r²SCAN relaxation of the perfect supercell, and band edges in the primitive cell, in our DFT code (160 atoms): 17 s on one H200.", "HISS in our DFT code: both charges' relaxations, the points of both curves, and the searches for lower electronic states (161 atoms): 183 s on one H200.", "HISS relaxation of the perfect supercell, and band edges in the primitive cell, in our DFT code (160 atoms): 34 s on one H200.", "r²SCAN in our DFT code: both charges' relaxations, the points of both curves, and the searches for lower electronic states (161 atoms): 334 s on 32 vCPUs (AMD EPYC).", "r²SCAN relaxation of the perfect supercell, and band edges in the primitive cell, in our DFT code (160 atoms): 12 s on one H200.", "two points in the RPA on HSE06's orbitals in our DFT code, in the small cell, 2 runs (73 atoms): 76 to 127 s each on one H200."]}